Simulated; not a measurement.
{"material": "amorphous As₁₈Se₆₃Te₁₉", "family": "infrared chalcogenide glasses", "design": {"base": "Se", "second": "Te", "second_percent": 19, "third": "As", "third_percent": 18, "fourth": null, "fourth_percent": 0}, "nominal_atomic_percent": {"As": 18.0, "Se": 63.0, "Te": 19.0}, "method": "One cell of this glass. A learned potential (a NEP) made a melt of about 100 atoms at 1400 K. The DFT code then cooled it on r²SCAN+rVV10's own forces, from 1200 to 300 K at 14 K/ps under 0.3 GPa, at Γ, with large-core PAW datasets, a cutoff of 300 eV, a smearing of 0.15 eV, steps of 10 fs and a loose convergence of the electrons. It then relaxed the atoms and the volume at 0 K, with its usual datasets. One cell's values scatter about the glass's. The load was chosen to bring six trial glasses near their measured densities when a learned potential cooled them. So fast a quench leaves more disorder than a real glass has, and the composition may really crystallise or unmix. The DFT code calculated the cells in r²SCAN+rVV10 at Γ, without spin. A cell counts as relaxed if no force is over 0.15 eV/Å. A learned potential proposes how the ions follow a strain or a field, and directions in which it slides are pinned. That can leave one cell's modulus a fifth too high. The moduli are Voigt's averages, an upper bound. Neighbours are counted within 0.4 Å of the sum of their covalent radii but not across four-membered rings, and their means are over the atoms. The mean bond length averages each kind of bond's median. The formation energy is from the elements' crystals, in the same build and at the same cutoff but on their own k-meshes, with no correction. The electrons' responses are plain r²SCAN's. ε∞ and the Born charges are by perturbation theory, on a shifted 2×2×2 mesh. The spectrum is the DFT code's, of independent electrons on a 2×2×2 mesh, with the empty bands raised by HSE06's shift. Tauc's line is fitted where α is 100,000 to 400,000 per cm. The index is at 1550 nm, from that spectrum alone. The index leaves out the defects' absorption, below the Tauc gap or under 0.25 eV in r²SCAN. From that cut up to the foot of the range of Tauc's fit, or to 0.2 eV above the cut if that is higher, ε₂ is capped by a curve of Tauc's form, (1 − cut/E)², which is scaled to meet the spectrum there, so that ε₂ falls to zero with no step. That shape is a choice. The cut, and the share of ε₂ that the cap keeps, are the whole glass's. A nearly gapless cell's index can be a fifth from the others'. In plain r²SCAN this cell's gap is 0.96 eV at Γ, but 0.85 eV on the spectrum's mesh, so a gap at Γ overstates its band gap.", "check_against_measurements": "None of these values has been checked against measurements.", "atoms_in_the_cell": {"As": 18, "Se": 63, "Te": 19}, "density_g_per_cm3": 4.65, "youngs_modulus_gpa": null, "mean_coordination": 2.22, "mean_bond_length_angstrom": 2.472, "formation_energy_ev_per_atom": 0.033, "static_dielectric_constant": 13.281, "refractive_index": 3.008, "tauc_gap_ev": 1.296, "bulk_modulus_gpa": null, "shear_modulus_gpa": null, "electronic_dielectric_constant": 9.123, "hse06_gap_between_levels_at_gamma_ev": 1.393, "failures": [], "structure_relaxed_by_dft": {"cubic_cell_side_angstrom": 14.618, "positions_angstrom": {"As": [[13.511, 0.045, 9.901], [4.679, 12.733, 6.599], [5.71, 10.274, 3.911], [1.869, 5.302, 3.734], [10.168, 3.416, 5.232], [7.572, 11.132, 12.356], [12.702, 11.773, 11.706], [13.863, 9.294, 5.139], [9.498, 5.788, 4.992], [4.128, 8.89, 8.914], [6.985, 11.626, 9.063], [8.451, 9.481, 6.437], [3.213, 2.21, 1.596], [1.593, 13.201, 5.564], [14.193, 11.51, 8.163], [3.885, 13.98, 3.268], [10.239, 5.213, 13.671], [8.511, 8.651, 2.829]], "Se": [[9.507, 14.477, 3.455], [11.971, 12.699, 13.85], [12.31, 3.971, 13.727], [6.899, 1.752, 6.003], [14.318, 8.442, 12.589], [6.2, 8.067, 3.022], [11.987, 10.785, 5.29], [6.091, 9.919, 6.34], [0.96, 4.44, 1.629], [5.837, 13.38, 4.534], [14.356, 6.046, 0.437], [6.338, 13.689, 8.0], [9.137, 11.166, 8.026], [1.545, 11.09, 6.768], [5.852, 6.368, 0.075], [0.021, 1.516, 6.861], [10.409, 6.446, 11.576], [7.927, 12.943, 10.852], [14.258, 9.993, 1.38], [13.994, 13.966, 6.275], [14.603, 4.933, 10.807], [8.352, 7.657, 8.024], [5.326, 2.022, 9.763], [8.279, 12.197, 14.372], [2.297, 4.042, 7.999], [2.718, 9.801, 10.627], [11.575, 3.798, 3.161], [2.205, 3.177, 12.695], [0.196, 4.953, 8.449], [13.004, 1.946, 3.296], [12.016, 3.8, 6.783], [3.501, 5.864, 6.84], [2.458, 7.857, 7.411], [4.868, 6.768, 9.826], [9.374, 1.95, 0.729], [0.667, 12.961, 9.743], [9.253, 1.102, 8.816], [3.067, 14.533, 6.958], [11.293, 11.046, 3.012], [4.078, 2.972, 14.051], [8.249, 2.931, 11.816], [5.171, 0.833, 1.828], [13.872, 0.531, 12.226], [5.411, 8.261, 13.306], [7.882, 10.992, 3.237], [7.188, 3.641, 2.635], [11.644, 13.162, 10.054], [11.621, 5.824, 7.911], [4.766, 0.535, 11.497], [9.407, 13.373, 5.551], [0.039, 5.983, 5.106], [3.727, 5.74, 0.759], [1.49, 0.611, 1.013], [10.359, 11.096, 14.518], [3.58, 12.095, 1.823], [14.268, 9.314, 9.234], [8.762, 8.417, 0.398], [6.44, 7.778, 11.265], [8.705, 5.471, 2.74], [11.11, 9.953, 11.546], [0.626, 10.444, 3.432], [5.234, 11.576, 13.034], [5.475, 4.648, 3.929]], "Te": [[10.492, 4.532, 9.857], [6.014, 3.989, 11.196], [7.605, 1.279, 13.666], [2.113, 0.757, 11.725], [0.62, 2.27, 4.488], [11.49, 1.51, 13.788], [11.722, 13.51, 2.618], [4.678, 2.735, 5.506], [2.882, 7.518, 2.681], [7.202, 6.114, 6.314], [3.965, 12.068, 10.901], [1.438, 6.921, 11.484], [11.098, 7.377, 0.359], [12.9, 7.276, 3.821], [2.794, 13.525, 14.303], [1.177, 8.206, 0.17], [8.201, 3.262, 7.809], [10.838, 0.252, 7.031], [11.735, 9.211, 9.155]]}}, "notes_on_the_results": {"why_null": "Values of youngs_modulus_gpa, bulk_modulus_gpa and shear_modulus_gpa that aren't known to be sound are left out."}, "run_times": ["melt and quench on a learned NEP in LAMMPS, and an anneal on PET-MAD-S 1.6, of which only 4 hot melts are used here, 6 runs (100 atoms): 859 to 1,311 s each on 4 vCPUs (AMD EPYC, Intel Xeon).", "r²SCAN+rVV10 dynamics in the DFT code, for one of a quench's four stages, 16 runs (100 atoms): 179 to 273 s each on one H100.", "r²SCAN+rVV10 relaxation, 4 runs (100 atoms): 281 to 431 s each on 8 vCPUs (Intel Xeon).", "r²SCAN optical spectrum and HSE06 levels in the DFT code, 4 runs (100 atoms): 358 to 676 s each on 16 vCPUs (Intel Xeon).", "r²SCAN+rVV10 elastic constants in the DFT code, with the ions' moves proposed by the learned potential PET-MAD-S 1.6, 4 runs (100 atoms): 246 to 443 s each on 16 vCPUs (AMD EPYC, Intel Xeon).", "r²SCAN response to a field in the DFT code, 4 runs (100 atoms): 21 to 25 s each on one H100.", "r²SCAN+rVV10 force constants in the DFT code, along moves proposed by the learned potential PET-MAD-S 1.6, 4 runs (100 atoms): 148 to 204 s each on 16 vCPUs (AMD EPYC, Intel Xeon)."]}